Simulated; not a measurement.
{"formula": "Tl2Mg3Br8", "space_group": "C2/m", "property": "band gap", "method": {"name": "HSE06, without phonons or spin–orbit coupling, but for the values that name the coupling", "program": "dft", "known_error": "In our tests on ten halides of Tl or Pb, HSE06 without spin–orbit coupling missed the measured gap by 0.3 eV on average, either way."}, "notes": ["HSE06's band edges were sought on its k-mesh, at points where the ground state's bands lie at or near their edges, and where its own levels pointed to a narrower gap. So a place that symmetry doesn't fix is usually taken from those bands, and is only rough.", "The change that spin–orbit coupling makes to the gap is from HSE06 made self-consistent with it.", "In our tests on five halides of Tl or Pb, HSE06's gap with the coupling was 0.4 to 1.0 eV narrower than the measured one.", "Coordinates of k are in the reciprocal axes of the conventional cell."], "values": {"band_gap_eV": 4.61, "gap_type": "indirect, but nearly direct", "valence_top_at": "near k = (1, 0.24, 0)", "conduction_bottom_at": "near k = (0.59, 0.04, −0.35)", "least_direct_gap_eV": 4.64, "least_direct_gap_at": "zone-boundary point k = (1, 0, 0)", "band_gap_with_spin_orbit_eV": 4.24, "gap_type_with_spin_orbit": "direct, or nearly so", "least_direct_gap_with_spin_orbit_eV": 4.24}, "structure": {"cell": {"a": 15.871, "b": 7.833, "c": 6.838, "beta": 106.87}, "sites": [["Tl", "4i", 0.2613, 0, 0.8351], ["Mg", "2a", 0, 0, 0], ["Mg", "4h", 0, 0.2597, 0.5], ["Br", "4i", 0.098, 0, 0.397], ["Br", "4i", 0.3932, 0, 0.5551], ["Br", "8j", 0.0952, 0.2382, 0.8909]], "relaxed_in": "r²SCAN+rVV10", "starting_structure": "a calculated one from the Alexandria database"}, "ground_state": {"method": "r²SCAN+rVV10", "program": "dft", "energy_above_hull_meV_per_atom": 49, "band_gap_eV": 4.07, "band_gap_with_spin_orbit_eV": 3.75, "magnetic_order": "none"}, "run_times": {"this_property": ["HSE06 single point with band energies, 2 runs (13 atoms): 13 s (12 k-points, bands at 4 k-points) and 28 s (16 k-points, bands at 8 k-points) on 16 vCPUs (Intel Xeon).", "HSE06+SOC single point with band energies (13 atoms, 12 k-points, bands at 4 k-points): 2.2 min on 16 vCPUs (Intel Xeon).", "Together these used 47 vCPU-minutes."]}}